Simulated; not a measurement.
{"material": "amorphous Zr₃₆Hf₂₆Nb₂₃Y₁₅ oxide", "nominal_atomic_percent": {"Hf": 8.55, "Nb": 7.57, "O": 67.11, "Y": 4.93, "Zr": 11.84}, "how_its_cells_were_made": "The learned potential PET-MAD-S 1.6 cooled 6 melts of about 99 atoms (starting temperature 4200 to 4400 K) at 92 to 290 K/ps, with its pressure corrected to DFT's, to 45% of their starting temperature, and then to 300 K in a few ps. VASP, in r²SCAN+rVV10 without spin, then relaxed each glass's atoms and volume at 0 K. Springs kept the hot anions from pairing. So fast a quench leaves more disorder than a real glass has, and the composition may really crystallise or unmix.", "cell": "Number 4 of 6. One cell's values scatter about the glass's.", "atoms_in_the_cell": {"Hf": 9, "Nb": 7, "O": 67, "Y": 5, "Zr": 12}, "structure": {"method": "A learned potential's quench, last relaxed in r²SCAN+rVV10 by our DFT code.", "cubic_cell_side_angstrom": 10.957, "positions_angstrom": {"Hf": [[5.99, 2.13, 7.24], [5.61, 8.26, 0.62], [0.56, 5.98, 6.35], [8.52, 10.91, 0.94], [10.19, 2.66, 1.24], [10.75, 1.67, 4.21], [8.58, 3.98, 9.63], [3.06, 6.37, 0.54], [8.55, 10.08, 5.68]], "Nb": [[0.97, 3.95, 9.6], [4.44, 8.77, 3.33], [3.15, 1.1, 3.38], [8.37, 7.25, 10.45], [3.58, 0.02, 8.11], [3.65, 7.98, 6.18], [0.14, 8.56, 0.4]], "O": [[9.58, 8.65, 9.96], [10.52, 4.42, 10.96], [1.13, 6.95, 0.25], [5.13, 3.94, 7.55], [4.42, 7.07, 10.27], [4.87, 9.9, 1.83], [8.34, 3.22, 0.5], [2.67, 4.62, 10.34], [0.91, 9.55, 9.86], [7.26, 3.63, 2.92], [9.69, 7.1, 0.98], [3.25, 1.21, 1.45], [6.66, 4.58, 10.06], [8.96, 5.93, 9.3], [10.41, 10.62, 4.62], [9.7, 5.15, 5.98], [7.72, 2.91, 8.09], [1.9, 1.54, 4.81], [6.86, 0.87, 1.65], [4.2, 9.24, 7.71], [7.43, 5.77, 4.84], [3.03, 3.14, 3.15], [1.8, 2.54, 8.66], [0.85, 5.89, 4.33], [4.77, 9.21, 5.17], [1.88, 10.9, 7.37], [1.5, 9.64, 1.25], [0.84, 0.89, 2.58], [5.51, 0.69, 8.64], [10.29, 7.45, 7.05], [5.11, 2.82, 0.55], [9.93, 9.62, 1.78], [1.82, 7.79, 6.69], [2.02, 5.16, 2.01], [3.24, 0.4, 9.87], [6.85, 7.83, 9.48], [7.46, 10.69, 4.19], [1.28, 2.72, 0.46], [6.4, 2.93, 5.4], [10.17, 0.95, 0.18], [4.49, 5.07, 1.36], [7.56, 8.99, 0.95], [3.94, 1.51, 6.84], [4.47, 6.47, 6.77], [4.91, 1.16, 3.78], [4.67, 5.13, 4.28], [7.72, 8.84, 7.13], [0.86, 5.17, 8.22], [9.85, 10.83, 7.24], [8.87, 2.26, 5.03], [3.27, 7.36, 4.38], [2.21, 4.37, 5.9], [7.45, 0.58, 6.88], [3.76, 7.7, 1.78], [8.75, 8.24, 4.82], [5.41, 9.67, 10.21], [0.48, 7.84, 2.72], [0.07, 2.32, 6.24], [9.14, 1.39, 2.58], [7.85, 0.02, 9.97], [6.04, 7.92, 3.04], [7.05, 6.48, 0.92], [10.57, 3.52, 3.13], [10.17, 2.9, 8.84], [9.24, 5.76, 3.0], [6.97, 5.92, 7.31], [2.71, 10.14, 3.64]], "Y": [[1.43, 0.51, 0.11], [0.32, 9.29, 7.83], [8.21, 7.75, 2.75], [5.14, 0.6, 0.3], [5.43, 5.81, 8.8]], "Zr": [[6.41, 4.32, 1.11], [8.74, 4.32, 4.26], [0.68, 9.79, 3.15], [3.21, 3.36, 1.12], [5.82, 4.89, 5.8], [6.81, 9.97, 8.7], [2.06, 2.49, 6.64], [8.41, 6.93, 6.39], [2.76, 5.07, 4.0], [7.08, 1.56, 3.57], [0.12, 5.97, 2.25], [9.31, 1.82, 7.26]]}}, "density": {"method": "The volume that VASP's r²SCAN+rVV10 gave after the learned potential's quench.", "known_error": "It was 4% from the measured density (root mean square) in 45 oxide glasses and dense films.", "g_per_cm3": 6.15}, "thermal_conductivity": {"method": "Calculated by the harmonic theory of Allen and Feldman, in r²SCAN+rVV10 without spin, by our plane-wave PAW DFT code. That relaxed the cell's atoms again at its volume, to 0.003 eV/Å, and found its force constants by perturbation theory, at 500 eV and Γ. They were interpolated to 4×4×4 wavevectors, with the long-ranged forces of the Born charges. A mode's diffusivity sums its couplings to the others by the heat flux, and we gave that sum's delta function a Gaussian's standard deviation of 1.1 meV, which is four spacings of the lower half of the modes. The modes have Bose–Einstein statistics, and the structure is frozen at every temperature. Anharmonicity, the long free paths of sound waves, any electrons' heat and a film's interfaces are left out.", "known_error": "It usually reads low, and it failed its check on films. For about 55 bulk oxide glasses at room temperature, it gave a median 0.8 of the measured value, and 0.65 to 1.1 for eight in ten. About a quarter of those were measured as diffusivities, which we multiplied by our own heat capacities. For 19 oxide and nitride films the median was 0.8 too, but that range was 0.5 to 1.6, and it predicted the changes between one laboratory's films no better than assuming none. In–Zn and In–Ga–Zn oxides read 0.45 to 0.75, and no oxide of Hf or Zr could be checked. Other temperatures are nearly unchecked, and the cold values can be much lower still, as Si₃N₄'s was at 100 K.", "at_300_k_w_per_m_k": 0.823, "along_x_y_and_z_at_300_k_w_per_m_k": [0.824, 0.86, 0.784], "by_temperature_w_per_m_k": {"100 K": 0.412, "150 K": 0.57, "200 K": 0.683, "250 K": 0.765, "300 K": 0.823, "400 K": 0.895, "500 K": 0.936, "600 K": 0.96}}, "dielectric_response": {"method": "Perturbation theory in r²SCAN+rVV10 by our DFT code, on a shifted 2×2×2 mesh, with the ions' part from the harmonic modes at Γ. One soft mode can dominate that part in a cell.", "known_error": "These weren't themselves checked against measurements. In 356 oxide cells both constants were a median 2% above those of a method in VASP, whose static constant erred by about 25% against measured oxides. That one was 1.6 to 1.8 times too high for five of nine films with much La or Zr, and only 0.4 to 0.6 of the four highest measured constants, those of Nb₂O₅, SrTa₂O₆, LaLuO₃ and a bismuth borate.", "electronic_dielectric_constant": 4.4, "static_dielectric_constant": 20.2, "mean_born_charges_e": {"Hf": 4.92, "Nb": 5.68, "O": -2.49, "Y": 4.13, "Zr": 5.15}}, "notes_on_the_results": {"remarks": ["1 of the 6 melts showed Bragg peaks at first, and ended amorphous only when cooled again, faster."]}, "run_times": ["r²SCAN+rVV10 relaxation, perturbation theory with a field and Allen–Feldman sums in our DFT code (100 atoms): 813 s on 16 vCPUs (AMD EPYC)."]}